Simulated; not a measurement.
{"formula": "Rb2FeTe2", "space_group": "Ibam", "property": "band gap", "method": {"name": "HSE06, without phonons or spin–orbit coupling, but for the values that name the coupling", "program": "dft", "known_error": "In our tests on 44 magnetic insulators of 3d metals, HSE06 missed the measured gap, mostly an edge of absorption, by 0.7 eV on average, and was usually too wide."}, "notes": ["Whether the gap is direct is judged in the zone of the magnetic cell, which is twice as large as the crystal's primitive cell and folds its bands.", "HSE06 can open a false gap in a magnetic chalcogenide, pnictide or intermetallic compound of V, Cr, Fe, Co or Ni that is really a metal, or make a real gap far too wide: in one of our tests three times the measured one.", "That is with the moments along c, and is only an estimate, since a magnet's band edges may be other states in the two methods.", "The remaining notes are on the crystal's structure and ground state.", "r²SCAN+rVV10 can choose the wrong magnetic order, or give one to a crystal that really has none.", "r²SCAN puts the magnetic metals Cr, Fe and Co too low in energy beside many of their compounds, so this crystal's energy above the hull may be too high."], "caution": "Some of these results are doubtful; see the notes after them.", "structure": {"cell": {"a": 7.583, "b": 14.556, "c": 6.778}, "sites": [["Rb", "8j", 0.1736, 0.3556, 0], ["Fe", "4a", 0, 0, 0.25], ["Te", "8j", 0.1873, 0.1026, 0]], "relaxed_in": "r²SCAN+rVV10", "starting_structure": "a calculated one from the Open Quantum Materials Database"}, "values": {"band_gap_eV": 2.25, "gap_type": "indirect, but nearly direct", "least_direct_gap_eV": 2.27, "band_gap_with_spin_orbit_eV": 2.25}, "ground_state": {"method": "r²SCAN+rVV10", "program": "dft", "energy_above_hull_meV_per_atom": 16, "band_gap_eV": 1.1, "band_gap_with_spin_orbit_eV": 1.11, "magnetic_order": "antiferromagnetic"}, "notes_on_the_results": {"notes": ["HSE06's state is the lower of two that were found with the d or f orbitals filled differently, by 26 meV per atom.", "Spin–orbit coupling doesn't change the gap in r²SCAN+rVV10 on this structure, and so is taken not to change HSE06's."]}, "run_times": {"this_property": ["HSE06 single point with band energies, 2 runs (20 atoms, 12 k-points, bands at 8 k-points, spin-polarised): 61 to 74 s each on 32 vCPUs (Intel Xeon).", "PBEsol+U single point, 2 runs (20 atoms, 4 k-points, spin-polarised): 16 to 17 s each on 4 vCPUs (Intel Xeon).", "PBEsol+U search for the lowest filling of the orbitals (20 atoms, 4 k-points, spin-polarised, light settings): 16 min on 4 vCPUs (Intel Xeon).", "Together these used 2.3 vCPU-hours."]}}